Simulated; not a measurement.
{"formula": "Hf2NiC", "space_group": "Cmcm", "property": "orbital make-up of the electronic states", "method": {"name": "r²SCAN, with Löwdin's projections of the states", "program": "our DFT code", "known_error": "In our tests on 61 crystals, our DFT code and VASP agreed within 0.05 eV on a centre and 1 point on a share nine times in ten, but another choice of orbitals often changes a share by 10 to 60% of itself, and typically moves a centre by 0.1 eV, or by 0.3 for an early metal's d and 0.7 for a metal's p."}, "notes": ["Our DFT code projects the states on free atoms' orbitals, made orthogonal by Löwdin's method, and our own script averages over energy, so counts and shares are approximate.", "A shell's centre is the mean energy of the middle 80% of its filled states, over all its element's atoms, and its marks are the means around their 10% and 90% points. Its count includes its share of the bonds, so a formally empty shell has one too.", "Energies are from the Fermi level, and states are counted down to −12 eV, or −17 for Hf 5d and C 2p. A shell may have gaps between its marks, so its centre is a mean and needn't be a level. Weight in a distant band can pull a mark far out, and the centre too.", "Densities of states are of both spins, and are converged to about 5%, except beside narrow peaks and in dips. Those at the Fermi level are averaged over about 0.1 eV, so beside a steep edge they take in its tail.", "The rest of the states lies in shells that aren't named, such as most elements' outer s, or in no orbital, as between the atoms. Most metals' empty p shells aren't projected on, so their neighbours' counts and shares take in part of that weight.", "These states are calculated without spin–orbit coupling, which would split Hf 5d."], "values": {"filled_shells": {"Hf 5d": {"electrons_per_atom": 2.9, "centre_eV": -2.98, "lower_mark_eV": null, "upper_mark_eV": -0.7}, "Ni 3d": {"electrons_per_atom": 8.8, "centre_eV": -2.56, "lower_mark_eV": -3.8, "upper_mark_eV": -1.4}, "C 2p": {"electrons_per_atom": 3.4, "centre_eV": -3.13, "lower_mark_eV": -5.1, "upper_mark_eV": -1.7}}, "states_at_the_fermi_level_per_eV_per_atom": 0.4, "mean_states_per_eV_per_atom_in_ranges_from_the_fermi_level": {"−1.5 to 0 eV": 0.4, "−0.3 to 0 eV": 0.38, "0 to 0.3 eV": 0.4, "0 to 1.5 eV": 0.44}, "shares_at_the_fermi_level_percent": {"Hf 5d": 55, "Ni 3d": 21, "C 2p": 7, "the rest": 16}, "states_at_the_fermi_level_per_eV_per_atom_of_its_element": {"Hf 5d": 0.45, "Ni 3d": 0.35, "C 2p": 0.12}}, "structure": {"cell": {"a": 3.344, "b": 20.292, "c": 3.391}, "sites": [["Hf", "4c", 0, 0.0828, 0.25], ["Hf", "4c", 0, 0.304, 0.25], ["Ni", "4c", 0, 0.4584, 0.25], ["C", "4c", 0, 0.1929, 0.25]], "relaxed_in": "r²SCAN", "starting_structure": "a calculated one from the Alexandria database"}, "ground_state": {"method": "r²SCAN", "program": "our DFT code", "energy_above_hull_meV_per_atom": 46, "magnetic_order": "none"}, "notes_on_the_results": {"notes": ["Part of Hf 5d lies far down, among the s bands, which pull its lower mark down to −7.2 eV, so that isn't given as a value.", "Within 1.5 eV of the Fermi level the density of states, per eV and atom and averaged over about 0.1 eV, is highest (0.65) at the lower end of that range. Within 1.5 eV of the Fermi level it is lowest (0.36) at −0.65 eV."]}, "run_times": {"this_property": ["Our DFT code, r²SCAN single point with density of states (8 atoms, 11×11×11 k-mesh, 7,600-point k-mesh for the density of states): 69 s on 16 vCPUs (AMD EPYC)."]}}